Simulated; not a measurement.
{"formula": "CoBi3", "space_group": "P2_1/c", "property": "a calculation that gave no result", "of": {"calculation": "a swap", "settings": {"elements": "metals"}}, "method": {"name": "a swap, for the crystal as relaxed in r²SCAN+rVV10", "program": "dft"}, "notes": ["The remaining notes are on the crystal's structure and ground state.", "r²SCAN puts the magnetic metals Cr, Fe and Co too low in energy beside many of their compounds, so one that has been made can seem unstable, most of all where that element is among its competing phases.", "r²SCAN+rVV10 can give a metal moments that are too large, or that the real one lacks, and can choose the wrong order."], "structure": {"cell": {"a": 4.038, "b": 11.816, "c": 8.839, "beta": 94.97}, "sites": [["Co", "4e", 0.2347, 0.0223, 0.4116], ["Bi", "4e", 0.1738, 0.0971, 0.1273], ["Bi", "4e", 0.2598, 0.673, 0.0831], ["Bi", "4e", 0.2878, 0.0981, 0.7053]], "relaxed_in": "r²SCAN+rVV10", "starting_structure": "a calculated one from the Materials Project"}, "ground_state": {"method": "r²SCAN+rVV10", "program": "dft", "energy_above_hull_meV_per_atom": 133, "magnetic_order": "antiferromagnetic"}, "notes_on_the_results": {"notes": ["The calculation didn't finish.", "The remaining notes are on the crystal's structure and ground state.", "The crystal's relaxation began in space group Pnma with 16 atoms in the primitive cell, and didn't keep that symmetry.", "Another structure of this formula, one built by analogy with a form of CoSb₃, in space group Im-3, lies 12 meV per atom below the crystal."]}, "run_times": {"this_calculation": ["The learned potential PET-OMat, relaxations of a supercell with an antisite pair (64 atoms, 6 defect positions): 40 s on 16 vCPUs (Intel Xeon).", "r²SCAN+rVV10 relaxation in a fixed cell, with its SCF unconverged, 10 runs (64 atoms, 12 k-points, spin-polarised): from 31 min to 6.0 h (3 steps) on 16 vCPUs, summing to 26 h.", "r²SCAN+rVV10 relaxation in a fixed cell, out of memory, 5 runs (64 atoms, 12 k-points, spin-polarised): 3 to 4 s each on 32 vCPUs, summing to 16 s.", "r²SCAN+rVV10 relaxation in a fixed cell, 2 runs (64 atoms, 12 k-points, spin-polarised): 6.6 min (6 steps) and 45 min (38 steps) on 16 vCPUs (Intel Xeon).", "r²SCAN+rVV10 single point, 3 runs (spin-polarised): from 37 s (32 atoms, 24 k-points) to 8.3 min (64 atoms, 12 k-points) on 16 vCPUs, summing to 13 min.", "Together these used 436 vCPU-hours."]}}